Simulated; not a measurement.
{"formula": "Dy", "space_group": "P6_3/mmc", "property": "relaxed structure and ground state", "method": {"name": "B3LYP", "program": "our DFT code", "in_general": "The crystal is relaxed with density functional theory in our DFT code, a plane-wave PAW code, using B3LYP, a hybrid functional that was fitted to molecules, with a fifth of exact exchange, with spin. DFT starts from a learned potential's guess (PET-MAD or PET-OMat) where that lies near the starting structure, and from the starting structure too where the guess goes far. A few collinear magnetic orders are tried wherever a moment survives, and the relaxation keeps the starting symmetry unless such an order lowers it. All this is at 0 K, for perfectly ordered crystals, without zero-point energy, spin–orbit coupling, a Hubbard U or long-range dispersion forces. Here r²SCAN relaxes each crystal first and searches its magnetic orders. B3LYP then relaxes it again on a coarser k-mesh, and its energy is corrected to the usual mesh by the change that r²SCAN shows between the two. In HSE06, where we tested it, that leaves an error of about 2 meV per atom in an insulator, and up to 20 in a metal. Where both functionals give a crystal no moments and a gap of over 0.15 eV, and r²SCAN shows that the coarser mesh displaces its structure, that is corrected in the same way.", "caveats": ["Holding 4f in the core can leave false steps in formation energy against La and Lu, which keep it in the valence. We haven't measured them in B3LYP. A frozen 4f shell overstates the lanthanides' contraction. In our r²SCAN tests against measured cells, insulators' volumes were typically 2% too large with Pr or Nd and 1 to 2% too small with Dy to Tm, against 0.5% too large with Y, La or Lu.", "Our PAW files hold the 4f electrons of Dy in the core, as those of a trivalent ion, so its 4f moments and levels are left out unless a method treats that shell by name."]}, "notes": ["Dy is calculated as trivalent, with its 4f electrons held in the core, so their moment and levels are left out. Its PAW file is pslibrary's, regenerated by Quantum ESPRESSO 7.5's atomic code with an added f projector that was set by agreement with VASP.", "Holding 4f in the core can leave false steps in formation energy against La and Lu, which keep it in the valence. We haven't measured them in B3LYP. A frozen 4f shell overstates the lanthanides' contraction. In our r²SCAN tests against measured cells, insulators' volumes were typically 2% too large with Pr or Nd and 1 to 2% too small with Dy to Tm, against 0.5% too large with Y, La or Lu.", "B3LYP began from r²SCAN's result, and ran on a coarser k-mesh. Its energy is corrected to the usual mesh by the change that r²SCAN shows between the two, which in a metal leaves it uncertain by 5 to 20 meV per atom."], "caution": "Some of these results are doubtful; see the notes after them.", "structure": {"cell": {"a": 3.642, "c": 5.802}, "sites": [["Dy", "2c", "1/3", "2/3", 0.25]], "relaxed_in": "B3LYP", "starting_structure": "a measured one from the Crystallography Open Database", "before_relaxation": {"space_group": "P6_3/mmc", "cell": {"a": 3.59, "c": 5.647}, "sites": [["Dy", "2c", "1/3", "2/3", 0.25]]}}, "values": {"volume_Å3_per_atom": 33.32, "density_g_per_cm3": 8.1, "formation_energy_eV_per_atom": 0.0, "band_gap_eV": 0.0, "magnetic_order_without_4f_moments": "ferromagnetic", "net_spin_moment_without_4f_moments_μB_per_formula_unit": 0.6, "largest_atomic_spin_moment_without_4f_moments_μB": 0.35}, "measured": ["Measured at an unlisted temperature: a = 3.590 Å and c = 5.647 Å (Spedding et al., Acta Crystallographica, 1956; COD 9010993). The relaxed volume is 5.7% larger."], "notes_on_the_results": {"notes": ["Relaxed Dy: space group P6_3/mmc, 2 atoms in the primitive cell, 33.32 Å³ per atom, 8.10 g/cm³", "Neighbours: Dy has 12 Dy (6 at 3.58 and 6 at 3.64 Å) [anticuboctahedron].", "Formation energy: 0.000 eV per atom, from hcp Dy (space group P6_3/mmc, with weak ferromagnetic 5d moments in B3LYP).", "Magnetism: undecided, since its best parallel and opposed orders are too close to rank. The results here are for the one that is ferromagnetic, with a net moment of 0.60 μB per formula unit (μ₀M = 0.210 T). The moments within atomic spheres, whose radii are about 0.4 of each atom's shortest bond and so grow with it, are Dy 0.35 μB. Dy's 4f moment is left out, since its 4f electrons are held in the core. r²SCAN searched the magnetic orders from seven collinear starts, and its best with opposed spins was then relaxed in B3LYP too. In B3LYP that lies 5.6 meV per Dy above parallel spins, give or take 20 on these k-meshes, which is too little to rank them. In r²SCAN itself, the best order with opposed spins lies 1.2 meV per Dy above parallel spins.", "The d or f electrons can settle in several states. Started with a U on them, they end 17 meV per atom lower than from the usual start, which can lose such weak moments, before B3LYP moves any atom, and that state is given. The U itself isn't in the result. In a metal so small a difference may come from the coarse k-mesh, so the other state may be the lower. In a magnetic alloy or element, B3LYP has several states of the d orbitals, and one of lower symmetry may lie below this one. In our tests in HSE06 one did in four of eight such metals, by 0.04 to 0.21 eV per atom. Opposed spins can themselves lower the symmetry and reach such a state, so the difference between the two orders may be off by as much.", "r²SCAN had relaxed the crystal to 32.26 Å³ per atom.", "Band gap (B3LYP): none, so it is a metal."], "on_the_method": {"caveats": ["The U itself isn't in the result. In a metal so small a difference may come from the coarse k-mesh, so the other state may be the lower. In a magnetic alloy or element, B3LYP has several states of the d orbitals, and one of lower symmetry may lie below this one. In our tests in HSE06 one did in four of eight such metals, by 0.04 to 0.21 eV per atom. Opposed spins can themselves lower the symmetry and reach such a state, so the difference between the two orders may be off by as much."]}}, "run_times": {"this_calculation": ["Our DFT code, r²SCAN single point (2 atoms, 196 k-points, spin-polarised): 14 s on 4 vCPUs (AMD EPYC).", "Our DFT code, r²SCAN single point, 18 runs: from 1 s (2 atoms, 1,152 k-points, light settings) to 3.9 min (4 atoms, 576 k-points, spin-polarised, light settings) on 16 vCPUs (Intel Xeon), summing to 14 min.", "Our DFT code, r²SCAN relaxation, 7 runs (spin-polarised): from 27 s (2 atoms, 4,332 k-points, 3 steps) to 77 s (4 atoms, 2,166 k-points, 6 steps) on 16 vCPUs (Intel Xeon), summing to 5.5 min.", "Our DFT code, B3LYP single point, 5 runs (spin-polarised): from 4.4 min (2 atoms, 968 k-points) to 50 min (4 atoms, 484 k-points) on 16 vCPUs (Intel Xeon), summing to 86 min.", "Our DFT code, B3LYP relaxation, 2 runs (spin-polarised, 4 steps): 11 min (2 atoms, 968 k-points) and 17 min (4 atoms, 484 k-points) on 16 vCPUs (Intel Xeon).", "Together these used 36 vCPU-hours."]}}